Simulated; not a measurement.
{"material": "Pnma Cr₃C₂(001) on Pm-3m YMg(110)", "family": "joints between two conductors", "design": {"substrate": "YMg", "film": "Cr3C2", "fit": 1}, "method": "One abrupt interface between two stoichiometric slabs in vacuum, at 0 K, with the film strained to the substrate. Indices are on the axes of each space group's standard setting. Each crystal was relaxed beforehand in r²SCAN+rVV10 in VASP. The learned potential PET-MAD ranked its faces and endings, and with D3 chose the arrangement, and but for magnetic metals and some other magnets set the film's thinning and inner displacements and each slab's far face, which DFT holds as they are. r²SCAN+rVV10 in our DFT code (PAW, 480 eV, dipole correction) relaxed up to 6 Å on each side of the interface, and the same atoms of each slab alone, for up to three pairs of endings. The values are those of the pair with the highest work of separation less the cost of its two cuts, which is the potential's less what the bare slabs gain in DFT.", "check_against_measurements": {"summary": "The works were compared with published values for 30 pairs. The 6 pairs of solid elements, whose values rest on estimated surface energies, were 0.27 J/m² off (root mean square), but the 24 of a metal on a carbide, nitride or boride, mostly measured as liquid drops and then raised by 28% (the median by which the solid metals' calculated surface energies exceed their liquids' measured surface tensions), were 1.3 J/m² too high on average, and their differences hardly beat predicting none (1.15 against 1.26 J/m²). The work functions of 41 faces, nearly all of elements, were 0.31 eV off, and 0.11 eV too low on average. Works between other compounds, and the distance, are unchecked. About a fifth of the library was added after this comparison: most of its magnets, ordered alloys and semimetals, every crystal of over 24 atoms, and those with Pr, Nd or a noble gas.", "properties": {"work of separation": {"bar": "missed, with an error in a change of 1.18 J/m², against a bar of 0.45 and 1.44 for predicting no change", "least_change_taken_as_resolved": "1.45 J/m²"}, "contact potential": {"bar": "missed, with an error in a change of 0.41 eV, against a bar of 0.30 and 0.82 for predicting no change", "least_change_taken_as_resolved": "0.45 eV"}}}, "warnings": ["Cr₃C₂ is taken to have no magnetic order, and so has no spin here, whether or not r²SCAN would give it a moment.", "Nothing tests how far the two crystals would react in time, or whether this interface could be grown. Other faces, endings or oxygen contents can give very different values."], "substrate": {"formula": "YMg", "space_group": "Pm-3m", "lattice_lengths_A": [3.802, 3.802, 3.802], "face": "(110)", "cells_in_the_ending": 1, "outer_planes_before_relaxing": "YMg, YMg at 2.7 Å", "on_the_relaxed_bare_face": "each element's outermost atom lies at a depth of 0.0 Å for Mg and 0.2 Å for Y", "bare_work_function_eV": 3.74}, "film": {"formula": "Cr3C2", "space_group": "Pnma", "lattice_lengths_A": [5.432, 2.79, 11.383], "face": "(001)", "cells_in_the_ending": 1, "outer_planes_before_relaxing": "Cr, CrC at 0.4 Å, CrC at 1.8 Å, Cr at 2.2 Å", "on_the_relaxed_bare_face": "each element's outermost atom lies at a depth of 0.0 Å for Cr and 0.4 Å for C", "note": "The lattice lengths are the unstrained crystal's, and the bare levels the strained film's.", "bare_work_function_eV": 4.77}, "fit": "4 cells of Cr₃C₂(001) on 3 of YMg(110), with [100] along [1-10], in 61.3 Å² and 110 atoms; the film is strained by +2.2% and −1.0% in the plane and −0.4% along its normal", "values": {"work_of_separation_J_per_m2": 3.28, "shortest_distance_across_A": 2.51, "contact_potential_eV": 1.03}, "standard_errors": {}, "definitions": {"work_of_separation_J_per_m2": "The energy to part the interface into two relaxed slabs, with the film still strained.", "shortest_distance_across_A": "The shortest distance between an atom of the substrate and one of the film.", "contact_potential_eV": "The film's work function less the substrate's, on the bare faces that join."}, "search": ["the learned potential PET-MAD, with D3's dispersion, relaxed 32 placings of 2 pairs of endings, and has a work of separation of 3.44 J/m² for this one", "YMg ends, before relaxing and in one cell of its face, in YMg, YMg at 2.7 Å", "Cr₃C₂ ends, before relaxing and in one cell of its face, in Cr, CrC at 0.4 Å, CrC at 1.8 Å, Cr at 2.2 Å"], "other_endings": ["in the same DFT with Cr₃C₂ ending in CrC, CrC at 0.9 Å, Cr at 2.3 Å, CrC at 2.7 Å, which ranks 0.42 J/m² behind: contact potential +0.55 eV and work of separation 2.86 J/m², with a bare work function of 4.29 eV for Cr₃C₂ and C–Y nearest across (its joined cell's furthest atom, of C, moved 0.37 Å)"], "bonding": "shortest distance across 2.51 Å (C–Y, the film's atom first); contacts within 1.17 times their covalent radii and 0.7 Å of both atoms' shortest: C–Y 8.2 per nm² at 2.51–2.74 Å, Cr–Mg 11.4 per nm² at 2.66–2.89 Å, Cr–Y 14.7 per nm² at 2.78–3.10 Å", "structure": {"cell_A": [[0.0, 5.377, 0.0], [-11.407, 0.0, 0.0], [0.0, 0.0, 35.84]], "symbols": "Y Mg Y Mg Y Mg Y Mg Y Mg Y Mg Y Mg Y Mg Y Mg Y Mg Y Mg Y Mg Y Mg Y Mg Y Mg C Cr Cr C Cr Cr C C Cr Cr C Cr Cr C Cr Cr C C Cr Cr C Cr Cr C Cr Cr C C Cr Cr C Cr Cr C Cr Cr C C Cr Cr C Cr Cr C Cr Cr C C Cr Cr C Cr Cr C Cr Cr C C Cr Cr C Cr Cr C Cr Cr C C Cr Cr C Cr Cr C Cr Cr C C Cr Cr", "substrate_atoms": 30, "positions_from_the_learned_potential_A": [[-7.61, 5.37, 6.74], [-5.71, 2.68, 6.58], [-7.61, 2.69, 9.25], [-5.7, 5.38, 9.34], [-7.6, 0.0, 11.96], [-5.7, 2.69, 11.96], [-7.62, 2.7, 14.54], [-5.76, 0.02, 14.74], [-7.69, 0.01, 17.65], [-5.84, 2.55, 17.25], [-3.8, 5.37, 6.74], [-1.9, 2.68, 6.58], [-3.81, 2.69, 9.25], [-1.9, 5.38, 9.34], [-3.8, 0.0, 11.96], [-1.9, 2.69, 11.96], [-3.8, 2.7, 14.59], [-1.84, 0.02, 14.74], [-3.79, 5.2, 17.43], [-1.77, 2.54, 17.26], [-0.0, 5.37, 6.74], [-9.51, 2.68, 6.58], [-0.0, 2.69, 9.25], [-9.51, 5.38, 9.34], [0.0, 0.0, 11.96], [-9.51, 2.69, 11.96], [-11.39, 2.7, 14.54], [-9.5, 0.02, 14.76], [-11.3, 0.0, 17.64], [-9.5, 2.67, 17.19], [-2.35, 1.13, 29.26], [-0.92, 5.16, 29.11], [-0.92, 2.35, 28.72], [-2.35, 3.85, 28.51], [-2.35, 0.76, 27.19], [-0.92, 4.13, 26.95], [-0.92, 2.13, 26.72], [-2.35, 4.68, 25.61], [-2.35, 2.67, 25.38], [-0.92, 0.62, 25.0], [-0.91, 2.79, 23.86], [-2.33, 4.37, 23.6], [-2.33, 1.67, 23.07], [-0.91, 0.09, 22.74], [-0.91, 3.35, 21.68], [-2.37, 0.05, 21.21], [-2.36, 2.06, 21.07], [-0.91, 4.8, 19.9], [-0.99, 1.47, 19.8], [-2.36, 3.53, 19.6], [-5.2, 1.13, 29.26], [-3.78, 5.16, 29.11], [-3.78, 2.35, 28.72], [-5.2, 3.85, 28.51], [-5.2, 0.76, 27.19], [-3.78, 4.13, 26.95], [-3.77, 2.13, 26.72], [-5.2, 4.68, 25.61], [-5.2, 2.67, 25.38], [-3.78, 0.62, 25.0], [-3.77, 2.8, 23.86], [-5.22, 4.37, 23.6], [-5.21, 1.66, 23.07], [-3.77, 0.11, 22.78], [-3.78, 3.37, 21.71], [-5.18, 0.05, 21.21], [-5.19, 2.05, 21.07], [-3.78, 4.91, 19.86], [-3.77, 1.57, 19.76], [-5.19, 3.53, 19.6], [-8.05, 1.13, 29.26], [-6.63, 5.16, 29.11], [-6.63, 2.35, 28.72], [-8.05, 3.85, 28.51], [-8.05, 0.76, 27.19], [-6.63, 4.13, 26.95], [-6.63, 2.13, 26.72], [-8.05, 4.68, 25.61], [-8.05, 2.67, 25.38], [-6.63, 0.62, 25.0], [-6.64, 2.79, 23.86], [-8.06, 4.36, 23.58], [-8.05, 1.62, 23.04], [-6.64, 0.09, 22.74], [-6.64, 3.35, 21.68], [-8.12, 5.35, 21.12], [-8.06, 1.96, 21.04], [-6.64, 4.8, 19.9], [-6.56, 1.47, 19.8], [-8.04, 3.31, 19.54], [-10.91, 1.13, 29.26], [-9.48, 5.16, 29.11], [-9.48, 2.35, 28.72], [-10.9, 3.85, 28.51], [-10.9, 0.76, 27.19], [-9.48, 4.13, 26.95], [-9.48, 2.13, 26.72], [-10.9, 4.68, 25.61], [-10.9, 2.67, 25.38], [-9.48, 0.62, 25.0], [-9.48, 2.77, 23.86], [-10.9, 4.36, 23.58], [-10.9, 1.62, 23.04], [-9.48, 0.06, 22.7], [-9.48, 3.29, 21.67], [-10.84, 5.35, 21.12], [-10.9, 1.96, 21.04], [-9.48, 4.8, 19.6], [-9.48, 1.44, 19.72], [-10.92, 3.32, 19.54]], "relaxed_positions_A": [[-7.61, 5.37, 6.74], [-5.71, 2.68, 6.58], [-7.61, 2.69, 9.25], [-5.7, 5.38, 9.34], [-7.6, 0.0, 11.96], [-5.7, 2.69, 11.96], [-7.62, 2.69, 14.55], [-5.76, 0.01, 14.77], [-7.72, -0.02, 17.72], [-5.86, 2.54, 17.25], [-3.8, 5.37, 6.74], [-1.9, 2.68, 6.58], [-3.81, 2.69, 9.25], [-1.9, 5.38, 9.34], [-3.8, 0.0, 11.96], [-1.9, 2.69, 11.96], [-3.8, 2.68, 14.59], [-1.84, 0.01, 14.78], [-3.8, 5.22, 17.46], [-1.74, 2.54, 17.25], [-0.0, 5.37, 6.74], [-9.51, 2.68, 6.58], [-0.0, 2.69, 9.25], [-9.51, 5.38, 9.34], [0.0, 0.0, 11.96], [-9.51, 2.69, 11.96], [-11.39, 2.69, 14.55], [-9.5, 0.0, 14.78], [-11.27, -0.03, 17.72], [-9.5, 2.61, 17.21], [-2.36, 1.14, 29.28], [-0.93, 5.17, 29.13], [-0.93, 2.36, 28.74], [-2.35, 3.86, 28.54], [-2.35, 0.77, 27.21], [-0.93, 4.14, 26.98], [-0.93, 2.14, 26.75], [-2.35, 4.69, 25.63], [-2.35, 2.68, 25.41], [-0.93, 0.63, 25.03], [-0.92, 2.81, 23.89], [-2.35, 4.38, 23.62], [-2.35, 1.69, 23.09], [-0.92, 0.12, 22.78], [-0.92, 3.38, 21.7], [-2.35, 0.08, 21.28], [-2.38, 2.07, 21.09], [-0.89, 4.74, 19.98], [-1.0, 1.46, 19.83], [-2.36, 3.56, 19.63], [-5.21, 1.14, 29.28], [-3.78, 5.17, 29.13], [-3.78, 2.36, 28.74], [-5.21, 3.86, 28.54], [-5.2, 0.77, 27.21], [-3.78, 4.14, 26.98], [-3.78, 2.14, 26.75], [-5.21, 4.69, 25.63], [-5.21, 2.68, 25.41], [-3.78, 0.63, 25.03], [-3.78, 2.83, 23.89], [-5.21, 4.38, 23.62], [-5.21, 1.69, 23.09], [-3.78, 0.14, 22.8], [-3.78, 3.42, 21.72], [-5.22, 0.07, 21.27], [-5.18, 2.07, 21.09], [-3.78, 4.89, 19.95], [-3.78, 1.54, 19.81], [-5.2, 3.55, 19.62], [-8.06, 1.14, 29.28], [-6.63, 5.17, 29.13], [-6.63, 2.36, 28.74], [-8.06, 3.86, 28.54], [-8.06, 0.77, 27.21], [-6.63, 4.14, 26.98], [-6.63, 2.14, 26.75], [-8.06, 4.69, 25.63], [-8.06, 2.68, 25.41], [-6.63, 0.63, 25.03], [-6.64, 2.81, 23.89], [-8.06, 4.37, 23.6], [-8.06, 1.65, 23.07], [-6.65, 0.12, 22.78], [-6.64, 3.38, 21.7], [-8.09, 5.39, 21.17], [-8.05, 1.99, 21.09], [-6.67, 4.74, 19.98], [-6.56, 1.46, 19.83], [-8.06, 3.31, 19.57], [-10.91, 1.14, 29.28], [-9.49, 5.17, 29.13], [-9.48, 2.36, 28.74], [-10.91, 3.86, 28.54], [-10.91, 0.77, 27.21], [-9.48, 4.14, 26.98], [-9.48, 2.14, 26.75], [-10.91, 4.69, 25.63], [-10.91, 2.68, 25.41], [-9.48, 0.63, 25.03], [-9.48, 2.79, 23.89], [-10.9, 4.37, 23.6], [-10.91, 1.65, 23.07], [-9.48, 0.08, 22.73], [-9.48, 3.35, 21.7], [-10.87, 5.39, 21.17], [-10.92, 2.0, 21.09], [-9.48, 4.75, 19.71], [-9.49, 1.45, 19.79], [-10.91, 3.31, 19.57]], "largest_force_eV_per_A": 0.055}, "run_times": ["structure search with the learned potential PET-MAD and D3 (110 atoms): 392 s on 16 vCPUs (AMD EPYC).", "r²SCAN+rVV10 relaxation of a slab in our DFT code, 5 runs (30 to 110 atoms): 23 to 605 s each on 16 vCPUs (AMD EPYC, Intel Xeon).", "r²SCAN+rVV10 single point of a slab in our DFT code, 5 runs (30 to 110 atoms): 15 to 227 s each on 16 vCPUs (AMD EPYC, Intel Xeon)."]}